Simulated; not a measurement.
{"material": "Fm-3m Au(111) on P6₃/mmc Ho(0001)", "family": "joints between two conductors", "design": {"substrate": "Ho", "film": "Au", "fit": 1}, "method": "One abrupt interface between two stoichiometric slabs in vacuum, at 0 K, with the film strained to the substrate. Indices are on the axes of each space group's standard setting. Each crystal was relaxed beforehand in r²SCAN+rVV10 in VASP. The learned potential PET-MAD ranked its faces and endings, and with D3 chose the arrangement, and but for magnetic metals and some other magnets set the film's thinning and inner displacements and each slab's far face, which DFT holds as they are. r²SCAN+rVV10 in our DFT code (PAW, 480 eV, dipole correction) relaxed up to 6 Å on each side of the interface, and the same atoms of each slab alone, for up to three pairs of endings. The values are those of the pair with the highest work of separation less the cost of its two cuts, which is the potential's less what the bare slabs gain in DFT.", "check_against_measurements": {"summary": "The works were compared with published values for 30 pairs. The 6 pairs of solid elements, whose values rest on estimated surface energies, were 0.27 J/m² off (root mean square), but the 24 of a metal on a carbide, nitride or boride, mostly measured as liquid drops and then raised by 28% (the median by which the solid metals' calculated surface energies exceed their liquids' measured surface tensions), were 1.3 J/m² too high on average, and their differences hardly beat predicting none (1.15 against 1.26 J/m²). The work functions of 41 faces, nearly all of elements, were 0.31 eV off, and 0.11 eV too low on average. Works between other compounds, and the distance, are unchecked. About a fifth of the library was added after this comparison: most of its magnets, ordered alloys and semimetals, every crystal of over 24 atoms, and those with Pr, Nd or a noble gas.", "properties": {"work of separation": {"bar": "missed, with an error in a change of 1.18 J/m², against a bar of 0.45 and 1.44 for predicting no change", "least_change_taken_as_resolved": "1.45 J/m²"}, "contact potential": {"bar": "missed, with an error in a change of 0.41 eV, against a bar of 0.30 and 0.82 for predicting no change", "least_change_taken_as_resolved": "0.45 eV"}}}, "warnings": ["The 4f electrons of Ho are held in the core, as for a trivalent atom, by pslibrary's PAW files with an added f projector that was set by agreement with VASP.", "Nothing tests how far the two crystals would react in time, or whether this interface could be grown. Other faces, endings or oxygen contents can give very different values."], "caution": "Some of these results are doubtful; see the notes after them.", "substrate": {"formula": "Ho", "space_group": "P6_3/mmc", "lattice_lengths_A": [3.595, 3.595, 5.544], "face": "(0001)", "cells_in_the_ending": 1, "outer_planes_before_relaxing": "Ho, Ho at 2.8 Å", "bare_work_function_eV": 3.36}, "film": {"formula": "Au", "space_group": "Fm-3m", "lattice_lengths_A": [4.112, 4.112, 4.112], "face": "(111)", "cells_in_the_ending": 1, "outer_planes_before_relaxing": "Au, Au at 2.4 Å", "note": "The lattice lengths are the unstrained crystal's, and the bare levels the strained film's.", "bare_work_function_eV": 5.18}, "fit": "13 cells of Au(111) on 9 of Ho(0001), with [4-1-3] along [11-20], in 100.7 Å² and 110 atoms; the film is strained by +2.9% and +2.9% in the plane and −3.7% along its normal", "values": {"work_of_separation_J_per_m2": 3.88, "shortest_distance_across_A": 2.83, "contact_potential_eV": 1.82}, "standard_errors": {}, "definitions": {"work_of_separation_J_per_m2": "The energy to part the interface into two relaxed slabs, with the film still strained.", "shortest_distance_across_A": "The shortest distance between an atom of the substrate and one of the film.", "contact_potential_eV": "The film's work function less the substrate's, on the bare faces that join."}, "search": ["the learned potential PET-MAD, with D3's dispersion, relaxed 32 placings, and has a work of separation of 3.64 J/m² for this one", "Ho ends, before relaxing and in one cell of its face, in Ho, Ho at 2.8 Å", "the potential has no spin, and was given Y in place of Ho"], "other_endings": [], "bonding": "shortest distance across 2.83 Å (Au–Ho, the film's atom first); contacts within 1.17 times their covalent radii and 0.7 Å of both atoms' shortest: Au–Ho 36.7 per nm² at 2.83–3.40 Å", "structure": {"cell_A": [[10.784, 0.0, 0.0], [-5.392, 9.339, 0.0], [0.0, 0.0, 38.4]], "symbols": "Ho Ho Ho Ho Ho Ho Ho Ho Ho Ho Ho Ho Ho Ho Ho Ho Ho Ho Ho Ho Ho Ho Ho Ho Ho Ho Ho Ho Ho Ho Ho Ho Ho Ho Ho Ho Ho Ho Ho Ho Ho Ho Ho Ho Ho Au Au Au Au Au Au Au Au Au Au Au Au Au Au Au Au Au Au Au Au Au Au Au Au Au Au Au Au Au Au Au Au Au Au Au Au Au Au Au Au Au Au Au Au Au Au Au Au Au Au Au Au Au Au Au Au Au Au Au Au Au Au Au Au Au", "substrate_atoms": 45, "positions_from_the_learned_potential_A": [[1.8, 1.02, 7.7], [0.0, 2.07, 10.45], [1.8, 1.04, 13.33], [0.0, 2.07, 16.35], [1.93, 0.98, 19.47], [0.0, 4.14, 7.7], [-1.8, 5.19, 10.45], [0.0, 4.15, 13.33], [-1.77, 5.19, 16.21], [0.05, 4.31, 19.29], [-1.8, 7.25, 7.7], [-3.59, 8.3, 10.45], [-1.8, 7.26, 13.33], [-3.58, 8.35, 16.21], [-1.8, 7.27, 19.08], [5.39, 1.02, 7.7], [3.6, 2.07, 10.45], [5.39, 1.04, 13.33], [3.56, 2.05, 16.2], [5.38, 1.03, 19.07], [3.6, 4.14, 7.7], [1.8, 5.19, 10.45], [3.59, 4.15, 13.33], [1.78, 5.2, 16.17], [3.67, 4.15, 18.9], [1.8, 7.25, 7.7], [0.0, 8.3, 10.45], [1.8, 7.26, 13.33], [-0.01, 8.31, 16.15], [1.8, 7.26, 19.04], [8.99, 1.02, 7.7], [7.19, 2.07, 10.45], [8.99, 1.04, 13.33], [7.21, 2.06, 16.22], [8.85, 0.94, 19.34], [7.19, 4.14, 7.7], [5.39, 5.19, 10.45], [7.19, 4.15, 13.33], [5.43, 5.17, 16.12], [7.25, 4.14, 19.03], [5.39, 7.25, 7.7], [3.6, 8.3, 10.45], [5.39, 7.26, 13.33], [3.57, 8.32, 16.17], [5.39, 7.22, 18.9], [2.9, 2.84, 30.7], [2.48, 4.52, 28.38], [1.23, 3.32, 26.1], [2.92, 2.86, 23.85], [2.49, 5.31, 21.22], [-0.01, 2.12, 30.7], [-0.42, 3.8, 28.38], [9.11, 2.6, 26.1], [-0.05, 2.15, 23.9], [-1.47, 3.0, 21.38], [-3.33, 9.31, 30.7], [1.65, 1.64, 28.38], [0.4, 0.45, 26.1], [2.09, 0.01, 23.73], [1.27, 2.95, 21.55], [7.87, 1.4, 30.7], [7.46, 3.08, 28.38], [6.21, 1.88, 26.1], [7.9, 1.33, 23.7], [6.66, 2.52, 21.31], [4.55, 8.59, 30.7], [9.53, 0.92, 28.38], [2.89, 9.07, 26.1], [4.57, 8.52, 23.85], [-0.12, 0.61, 21.55], [6.63, 6.43, 30.7], [-4.57, 8.11, 28.38], [4.97, 6.91, 26.1], [6.64, 6.41, 23.74], [-3.89, 7.83, 21.25], [4.97, 0.68, 30.7], [4.55, 2.36, 28.38], [3.31, 1.16, 26.1], [5.05, 0.73, 23.77], [3.96, 2.53, 21.26], [1.65, 7.87, 30.7], [6.63, 0.2, 28.38], [-0.01, 8.35, 26.1], [1.64, 7.79, 23.77], [1.43, 9.12, 21.32], [3.73, 5.71, 30.7], [3.31, 7.39, 28.38], [2.06, 6.19, 26.1], [3.74, 5.72, 23.74], [3.81, 7.68, 21.25], [5.8, 3.56, 30.7], [5.38, 5.23, 28.38], [4.14, 4.04, 26.1], [5.77, 3.59, 23.76], [5.4, 5.19, 21.2], [-1.25, 7.15, 30.7], [-1.67, 8.83, 28.38], [-2.92, 7.63, 26.1], [-1.3, 7.19, 23.77], [-1.42, 9.07, 21.38], [0.82, 5.0, 30.7], [0.41, 6.67, 28.38], [-0.84, 5.47, 26.1], [0.79, 5.01, 23.73], [0.05, 6.59, 21.34], [-2.08, 4.28, 30.7], [-2.5, 5.95, 28.38], [7.04, 4.76, 26.1], [-2.12, 4.25, 23.85], [-2.52, 5.52, 21.37]], "relaxed_positions_A": [[1.8, 1.02, 7.7], [0.0, 2.07, 10.45], [1.8, 1.04, 13.33], [-0.01, 2.08, 16.25], [1.92, 0.98, 19.4], [0.0, 4.14, 7.7], [-1.8, 5.19, 10.45], [0.0, 4.15, 13.33], [-1.78, 5.2, 16.1], [0.01, 4.33, 19.25], [-1.8, 7.25, 7.7], [-3.59, 8.3, 10.45], [-1.8, 7.26, 13.33], [-3.59, 8.35, 16.09], [-1.79, 7.28, 18.97], [5.39, 1.02, 7.7], [3.6, 2.07, 10.45], [5.39, 1.04, 13.33], [3.56, 2.04, 16.09], [5.38, 1.0, 18.96], [3.6, 4.14, 7.7], [1.8, 5.19, 10.45], [3.59, 4.15, 13.33], [1.78, 5.19, 16.08], [3.65, 4.14, 18.77], [1.8, 7.25, 7.7], [0.0, 8.3, 10.45], [1.8, 7.26, 13.33], [0.0, 8.29, 16.05], [1.81, 7.25, 18.96], [8.99, 1.02, 7.7], [7.19, 2.07, 10.45], [8.99, 1.04, 13.33], [7.19, 2.05, 16.1], [8.84, 0.94, 19.29], [7.19, 4.14, 7.7], [5.39, 5.19, 10.45], [7.19, 4.15, 13.33], [5.4, 5.18, 16.0], [7.22, 4.15, 18.85], [5.39, 7.25, 7.7], [3.6, 8.3, 10.45], [5.39, 7.26, 13.33], [3.58, 8.33, 16.09], [5.39, 7.21, 18.77], [2.89, 2.86, 30.52], [2.48, 4.54, 28.19], [1.23, 3.34, 25.92], [2.92, 2.87, 23.7], [2.5, 5.3, 21.09], [-0.01, 2.15, 30.52], [-0.43, 3.82, 28.19], [9.11, 2.63, 25.92], [-0.05, 2.17, 23.74], [-1.48, 2.97, 21.27], [-3.33, 9.33, 30.52], [1.65, 1.67, 28.19], [0.4, 0.47, 25.92], [2.1, 0.01, 23.58], [1.27, 2.94, 21.4], [7.87, 1.43, 30.52], [7.46, 3.1, 28.19], [6.21, 1.91, 25.92], [7.88, 1.37, 23.54], [6.64, 2.55, 21.11], [4.55, 8.61, 30.52], [9.53, 0.95, 28.19], [2.89, 9.09, 25.92], [4.55, 8.55, 23.71], [-0.11, 0.6, 21.41], [6.63, 6.46, 30.52], [-4.57, 8.13, 28.19], [4.96, 6.94, 25.92], [6.62, 6.41, 23.57], [-3.88, 7.81, 21.09], [4.97, 0.71, 30.52], [4.55, 2.39, 28.19], [3.3, 1.19, 25.92], [5.04, 0.74, 23.63], [3.94, 2.51, 21.09], [1.65, 7.89, 30.52], [6.63, 0.23, 28.19], [-0.01, 8.37, 25.92], [1.64, 7.83, 23.64], [1.47, 9.14, 21.19], [3.72, 5.74, 30.52], [3.31, 7.41, 28.19], [2.06, 6.22, 25.92], [3.75, 5.74, 23.59], [3.84, 7.65, 21.12], [5.8, 3.58, 30.52], [5.38, 5.26, 28.19], [4.13, 4.06, 25.92], [5.77, 3.59, 23.59], [5.39, 5.17, 21.05], [-1.25, 7.18, 30.52], [-1.67, 8.85, 28.19], [-2.92, 7.66, 25.92], [-1.31, 7.2, 23.63], [-1.4, 9.06, 21.25], [0.82, 5.02, 30.52], [0.4, 6.7, 28.19], [-0.84, 5.5, 25.92], [0.79, 5.05, 23.58], [0.05, 6.58, 21.2], [-2.08, 4.3, 30.52], [-2.5, 5.98, 28.19], [7.04, 4.78, 25.92], [-2.12, 4.3, 23.69], [-2.53, 5.48, 21.16]], "largest_force_eV_per_A": 0.034}, "notes_on_the_results": {"known_limit": "Where our DFT code holds a lanthanide's 4f shell in the core, it uses pslibrary's PAW files with an added f projector. That projector was set by agreement with VASP, so a repeat in VASP isn't wholly independent. ", "warnings": ["The joined cell has rearranged, moving an atom of Au in Au by 1.4 Å, and another search could end elsewhere."]}, "run_times": ["structure search with the learned potential PET-MAD and D3 (110 atoms): 122 s on 16 vCPUs (AMD EPYC).", "r²SCAN+rVV10 relaxation of a slab in our DFT code, 3 runs (45 to 110 atoms): 107 to 602 s each on 16 vCPUs (Intel Xeon).", "r²SCAN+rVV10 single point of a slab in our DFT code, 3 runs (45 to 110 atoms): 73 to 1,148 s each on 16 vCPUs (Intel Xeon)."]}